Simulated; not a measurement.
{"formula": "Nb2Ru3In", "space_group": "P4/mmm", "property": "orbital make-up of the electronic states", "method": {"name": "r²SCAN, with Löwdin's projections of the states", "program": "our DFT code", "known_error": "In our tests on 61 crystals, our DFT code and VASP agreed within 0.05 eV on a centre and 1 point on a share nine times in ten, but another choice of orbitals often changes a share by 10 to 60% of itself, and typically moves a centre by 0.1 eV, or by 0.3 for an early metal's d and 0.7 for a metal's p."}, "notes": ["Our DFT code projects the states on free atoms' orbitals, made orthogonal by Löwdin's method, and our own script averages over energy, so counts and shares are approximate.", "A shell's centre is the mean energy of the middle 80% of its filled states, over all its element's atoms, and its marks are the means around their 10% and 90% points. Its count includes its share of the bonds, so a formally empty shell has one too.", "Energies are from the Fermi level, and states are counted down to −12 eV, or −17 for Nb 4d, In 5s and In 5p. A shell may have gaps between its marks, so its centre is a mean and needn't be a level. Weight in a distant band can pull a mark far out, and the centre too.", "Densities of states are of both spins, and are converged to about 5%, except beside narrow peaks and in dips. Those at the Fermi level are averaged over about 0.1 eV, so beside a steep edge they take in its tail.", "The rest of the states lies in shells that aren't named, such as most elements' outer s, or in no orbital, as between the atoms. Most metals' empty p shells aren't projected on, so their neighbours' counts and shares take in part of that weight.", "These states are calculated without spin–orbit coupling, which would split In 5p."], "caution": "The crystal's structure or ground state is in some doubt; see the notes after the results.", "structure": {"cell": {"a": 3.185, "c": 9.479}, "sites": [["Nb", "2g", 0, 0, 0.1657], ["Ru", "1c", 0.5, 0.5, 0], ["Ru", "2h", 0.5, 0.5, 0.3192], ["In", "1b", 0, 0, 0.5]], "relaxed_in": "r²SCAN", "starting_structure": "a calculated one from the Alexandria database"}, "values": {"filled_shells": {"Nb 4d": {"electrons_per_atom": 4.0, "centre_eV": -3.62, "lower_mark_eV": -5.4, "upper_mark_eV": -1.2}, "Ru 4d": {"electrons_per_atom": 7.3, "centre_eV": -3.2, "lower_mark_eV": -5.1, "upper_mark_eV": -1.5}, "In 5s": {"electrons_per_atom": 1.0, "centre_eV": -7.18, "lower_mark_eV": -9.4, "upper_mark_eV": -3.4}, "In 5p": {"electrons_per_atom": 2.1, "centre_eV": -4.16, "lower_mark_eV": -7.6, "upper_mark_eV": -1.5}}, "states_at_the_fermi_level_per_eV_per_atom": 0.64, "mean_states_per_eV_per_atom_in_ranges_from_the_fermi_level": {"−1.5 to 0 eV": 0.37, "−0.3 to 0 eV": 0.45, "0 to 0.3 eV": 1.11, "0 to 1.5 eV": 1.2}, "shares_at_the_fermi_level_percent": {"Ru 4d": 49, "Nb 4d": 45, "In 5p": 1, "In 5s": 1, "the rest": 3}, "states_at_the_fermi_level_per_eV_per_atom_of_its_element": {"Nb 4d": 0.86, "Ru 4d": 0.63, "In 5s": 0.047, "In 5p": 0.05}}, "ground_state": {"method": "r²SCAN", "program": "our DFT code", "energy_above_hull_meV_per_atom": 45, "magnetic_order": "antiferromagnetic", "kind_of_order_is_decided_in_this_method": false}, "notes_on_the_results": {"notes": ["Within 1.5 eV of the Fermi level the density of states, per eV and atom and averaged over about 0.1 eV, is highest (1.59) at +0.55 eV. Within 1.5 eV of the Fermi level it is lowest (0.16) at −0.70 eV.", "The remaining notes are on the crystal's structure and ground state.", "The magnetic order is undecided, since the lowest states are too close to rank with confidence. DFT often gives a metal weak moments that the real one lacks, so this one's may not be real.", "The ground state leaves out spin–orbit coupling, which is strong on Ru, and can change or remove the moments, and with them the order and any gap."]}, "run_times": {"this_property": ["Our DFT code, r²SCAN single point with density of states (12 atoms, 363 k-points, 1,764-point k-mesh for the density of states, spin-polarised): 38 s on 16 vCPUs (AMD EPYC)."]}}